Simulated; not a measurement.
{"series": "A free film of polar orthorhombic (Pca2₁) Hf0.5Zr0.5O2 with (011) faces, 12 layers of cations thick, at its crystal's own lattice", "what_changes": "what cancels the polarisation's bound charge", "about": "These values are gathered from the members' own records, and the series may have further members that aren't given here. A pair of members is compared in the methods that have both. The methods disagree on it if two put it in opposite orders, each by more than any stated margin, and it's otherwise too close to tell if one is within that margin. Signs are counted likewise. A percentage is null where the mean size is within the margin. Agreement between methods doesn't show that they're right.", "quantities": [{"quantity": "the film's gap, in eV", "methods_and_checks": [{"for": ["nothing"], "about": "Single points, in VASP unless another code is named, on r²SCAN+rVV10 structures that the learned potential PET-MAD searched, at 0 K with static nuclei. One-shot HSE06 is HSE06's energy and levels on r²SCAN+rVV10's orbitals, without self-consistency. The crystals' ionisation energies in HSE06, one-shot or self-consistent, against 9 from photoemission on oxides and GaN: 7% off on average (our mark is 10%), and 3 are too large in size; the changes between them are 71% off (mark 50%), and 24 of 27 go the right way. This missed our marks. A search with twice the effort, from another seed, found a lower form, by over 0.02 J/m², in 0 of 40 bare films that keep their phase. The largest gain was 0.00 J/m², or 0% of their mean surface energy. The records give the forms so found, but a film with no such start may have missed as much. One-shot gaps are wider than self-consistent ones by 10% in TiO2, 32% in CeO2, and within 5% of them in our other compounds that had both."}, {"for": ["1 × (F⁻ added on the polarisation's positive face and O replaced by F on its negative one)"], "about": "Single points, in VASP unless another code is named, on r²SCAN+rVV10 structures that the learned potential PET-MAD searched, at 0 K with static nuclei. One-shot HSE06 is HSE06's energy and levels on r²SCAN+rVV10's orbitals, without self-consistency. The crystals' ionisation energies in HSE06, one-shot or self-consistent, against 9 from photoemission on oxides and GaN: 7% off on average (our mark is 10%), and 3 are too large in size; the changes between them are 71% off (mark 50%), and 24 of 27 go the right way. This missed our marks. A search with twice the effort, from another seed, found a lower form, by over 0.02 J/m², in 3 of 34 films with an ending or moved ions that keep their phase. The largest gain was 0.09 J/m², or 8% of their mean surface energy. The records give the forms so found, but a film with no such start may have missed as much. One-shot gaps are wider than self-consistent ones by 10% in TiO2, 32% in CeO2, and within 5% of them in our other compounds that had both."}, {"for": ["1 × (OH⁻ added on the polarisation's positive face and H⁺ added on its negative one)"], "about": "Single points, in VASP unless another code is named, on r²SCAN+rVV10 structures that the learned potential PET-MAD searched, at 0 K with static nuclei. One-shot HSE06 is HSE06's energy and levels on r²SCAN+rVV10's orbitals, without self-consistency. The crystals' ionisation energies in HSE06, one-shot or self-consistent, against 9 from photoemission on oxides and GaN: 7% off on average (our mark is 10%), and 3 are too large in size; the changes between them are 71% off (mark 50%), and 24 of 27 go the right way. This missed our marks. A search with twice the effort, from another seed, found a lower form, by over 0.02 J/m², in 3 of 34 films with an ending or moved ions that keep their phase. The largest gain was 0.09 J/m², or 8% of their mean surface energy. The records give the forms so found, but a film with no such start may have missed as much. With hydrogen on the faces, the levels depend on which of several nearly tied arrangements is lowest. In 33 of our first 94 watered films with several forms, those within 0.1 eV of each other differed by over 0.5 eV in the vacuum's step, and by up to 1.9 eV, or 30% of an ionisation energy. One-shot gaps are wider than self-consistent ones by 10% in TiO2, 32% in CeO2, and within 5% of them in our other compounds that had both."}], "members": [{"member": "nothing", "note": "A film that we count as having left this phase is 0.46 J/m² lower in r²SCAN+rVV10. Its faces have over 11 μC/cm² of uncancelled charge. Any faces with which it leaves its phase are passed over, so its faces needn't be those that it has at other thicknesses.", "r²SCAN+rVV10": 1.59, "one-shot HSE06": 2.77}, {"member": "1 × (F⁻ added on the polarisation's positive face and O replaced by F on its negative one)", "note": "The bare film that its change counts from lies on another cut of the crystal, so that change includes rearranging the film from one cut to the other. The bare film that its change counts from is only metastable, 0.46 J/m² over one that has left the phase, in r²SCAN+rVV10.", "r²SCAN+rVV10": 3.96, "one-shot HSE06": 5.17}, {"member": "1 × (OH⁻ added on the polarisation's positive face and H⁺ added on its negative one)", "note": "The bare film that its change counts from lies on another cut of the crystal, so that change includes rearranging the film from one cut to the other. The bare film that its change counts from is only metastable, 0.46 J/m² over one that has left the phase, in r²SCAN+rVV10.", "r²SCAN+rVV10": 3.83, "one-shot HSE06": 5.02}], "agreement": {"margin": 0.05, "one-shot HSE06 against r²SCAN+rVV10": {"on_each_member's_sign": {"agree": 3, "disagree": 0}, "on_each_pair's_order": {"agree": 3, "disagree": 0}, "mean_difference": 1.19, "mean_absolute_difference_as_percent_of_the_mean_size": 38.2, "mean_absolute_difference_in_changes_between_members_as_percent_of_their_mean_size": 1.3}}}, {"quantity": "the crystal's ionisation energy through the film's faces, as their mean, in eV", "methods_and_checks": [{"for": ["nothing"], "about": "Single points, in VASP unless another code is named, on r²SCAN+rVV10 structures that the learned potential PET-MAD searched, at 0 K with static nuclei. One-shot HSE06 is HSE06's energy and levels on r²SCAN+rVV10's orbitals, without self-consistency. The crystals' ionisation energies in HSE06, one-shot or self-consistent, against 9 from photoemission on oxides and GaN: 7% off on average (our mark is 10%), and 3 are too large in size; the changes between them are 71% off (mark 50%), and 24 of 27 go the right way. This missed our marks. A search with twice the effort, from another seed, found a lower form, by over 0.02 J/m², in 0 of 40 bare films that keep their phase. The largest gain was 0.00 J/m², or 0% of their mean surface energy. The records give the forms so found, but a film with no such start may have missed as much. One-shot gaps are wider than self-consistent ones by 10% in TiO2, 32% in CeO2, and within 5% of them in our other compounds that had both."}, {"for": ["1 × (F⁻ added on the polarisation's positive face and O replaced by F on its negative one)"], "about": "Single points, in VASP unless another code is named, on r²SCAN+rVV10 structures that the learned potential PET-MAD searched, at 0 K with static nuclei. One-shot HSE06 is HSE06's energy and levels on r²SCAN+rVV10's orbitals, without self-consistency. The crystals' ionisation energies in HSE06, one-shot or self-consistent, against 9 from photoemission on oxides and GaN: 7% off on average (our mark is 10%), and 3 are too large in size; the changes between them are 71% off (mark 50%), and 24 of 27 go the right way. This missed our marks. A search with twice the effort, from another seed, found a lower form, by over 0.02 J/m², in 3 of 34 films with an ending or moved ions that keep their phase. The largest gain was 0.09 J/m², or 8% of their mean surface energy. The records give the forms so found, but a film with no such start may have missed as much. One-shot gaps are wider than self-consistent ones by 10% in TiO2, 32% in CeO2, and within 5% of them in our other compounds that had both."}, {"for": ["1 × (OH⁻ added on the polarisation's positive face and H⁺ added on its negative one)"], "about": "Single points, in VASP unless another code is named, on r²SCAN+rVV10 structures that the learned potential PET-MAD searched, at 0 K with static nuclei. One-shot HSE06 is HSE06's energy and levels on r²SCAN+rVV10's orbitals, without self-consistency. The crystals' ionisation energies in HSE06, one-shot or self-consistent, against 9 from photoemission on oxides and GaN: 7% off on average (our mark is 10%), and 3 are too large in size; the changes between them are 71% off (mark 50%), and 24 of 27 go the right way. This missed our marks. A search with twice the effort, from another seed, found a lower form, by over 0.02 J/m², in 3 of 34 films with an ending or moved ions that keep their phase. The largest gain was 0.09 J/m², or 8% of their mean surface energy. The records give the forms so found, but a film with no such start may have missed as much. With hydrogen on the faces, the levels depend on which of several nearly tied arrangements is lowest. In 33 of our first 94 watered films with several forms, those within 0.1 eV of each other differed by over 0.5 eV in the vacuum's step, and by up to 1.9 eV, or 30% of an ionisation energy. One-shot gaps are wider than self-consistent ones by 10% in TiO2, 32% in CeO2, and within 5% of them in our other compounds that had both."}], "members": [{"member": "nothing", "note": "A film that we count as having left this phase is 0.46 J/m² lower in r²SCAN+rVV10. Its faces have over 11 μC/cm² of uncancelled charge. Any faces with which it leaves its phase are passed over, so its faces needn't be those that it has at other thicknesses."}, {"member": "1 × (F⁻ added on the polarisation's positive face and O replaced by F on its negative one)", "note": "The bare film that its change counts from lies on another cut of the crystal, so that change includes rearranging the film from one cut to the other. The bare film that its change counts from is only metastable, 0.46 J/m² over one that has left the phase, in r²SCAN+rVV10.", "r²SCAN+rVV10": 7.6, "one-shot HSE06": 8.35}, {"member": "1 × (OH⁻ added on the polarisation's positive face and H⁺ added on its negative one)", "note": "The bare film that its change counts from lies on another cut of the crystal, so that change includes rearranging the film from one cut to the other. The bare film that its change counts from is only metastable, 0.46 J/m² over one that has left the phase, in r²SCAN+rVV10.", "r²SCAN+rVV10": 6.76, "one-shot HSE06": 7.51}], "agreement": {"margin": 0.05, "one-shot HSE06 against r²SCAN+rVV10": {"on_each_member's_sign": {"agree": 2, "disagree": 0}, "on_each_pair's_order": {"agree": 1, "disagree": 0}, "mean_difference": 0.75, "mean_absolute_difference_as_percent_of_the_mean_size": 10.4, "mean_absolute_difference_in_changes_between_members_as_percent_of_their_mean_size": 0.0}}}, {"quantity": "the mean surface stress, in N/m", "methods_and_checks": [{"for": ["nothing"], "about": "Single points, in VASP unless another code is named, on r²SCAN+rVV10 structures that the learned potential PET-MAD searched, at 0 K with static nuclei. One-shot HSE06 is HSE06's energy and levels on r²SCAN+rVV10's orbitals, without self-consistency. It hasn't been checked against measurements. A search with twice the effort, from another seed, found a lower form, by over 0.02 J/m², in 0 of 40 bare films that keep their phase. The largest gain was 0.00 J/m², or 0% of their mean surface energy. The records give the forms so found, but a film with no such start may have missed as much."}, {"for": ["1 × (F⁻ added on the polarisation's positive face and O replaced by F on its negative one)", "1 × (OH⁻ added on the polarisation's positive face and H⁺ added on its negative one)"], "about": "Single points, in VASP unless another code is named, on r²SCAN+rVV10 structures that the learned potential PET-MAD searched, at 0 K with static nuclei. One-shot HSE06 is HSE06's energy and levels on r²SCAN+rVV10's orbitals, without self-consistency. It hasn't been checked against measurements. A search with twice the effort, from another seed, found a lower form, by over 0.02 J/m², in 3 of 34 films with an ending or moved ions that keep their phase. The largest gain was 0.09 J/m², or 8% of their mean surface energy. The records give the forms so found, but a film with no such start may have missed as much."}], "members": [{"member": "nothing", "note": "A film that we count as having left this phase is 0.46 J/m² lower in r²SCAN+rVV10. Its faces have over 11 μC/cm² of uncancelled charge. Any faces with which it leaves its phase are passed over, so its faces needn't be those that it has at other thicknesses."}, {"member": "1 × (F⁻ added on the polarisation's positive face and O replaced by F on its negative one)", "note": "The bare film that its change counts from lies on another cut of the crystal, so that change includes rearranging the film from one cut to the other. The bare film that its change counts from is only metastable, 0.46 J/m² over one that has left the phase, in r²SCAN+rVV10.", "r²SCAN+rVV10": 1.85}, {"member": "1 × (OH⁻ added on the polarisation's positive face and H⁺ added on its negative one)", "note": "The bare film that its change counts from lies on another cut of the crystal, so that change includes rearranging the film from one cut to the other. The bare film that its change counts from is only metastable, 0.46 J/m² over one that has left the phase, in r²SCAN+rVV10.", "r²SCAN+rVV10": 1.89}]}, {"quantity": "the vacuum's level beside the polarisation's negative face, over that beside its positive one, in eV", "methods_and_checks": [{"for": ["nothing"], "about": "Single points, in VASP unless another code is named, on r²SCAN+rVV10 structures that the learned potential PET-MAD searched, at 0 K with static nuclei. One-shot HSE06 is HSE06's energy and levels on r²SCAN+rVV10's orbitals, without self-consistency. It hasn't been checked against measurements. A search with twice the effort, from another seed, found a lower form, by over 0.02 J/m², in 0 of 40 bare films that keep their phase. The largest gain was 0.00 J/m², or 0% of their mean surface energy. The records give the forms so found, but a film with no such start may have missed as much."}, {"for": ["1 × (F⁻ added on the polarisation's positive face and O replaced by F on its negative one)"], "about": "Single points, in VASP unless another code is named, on r²SCAN+rVV10 structures that the learned potential PET-MAD searched, at 0 K with static nuclei. One-shot HSE06 is HSE06's energy and levels on r²SCAN+rVV10's orbitals, without self-consistency. It hasn't been checked against measurements. A search with twice the effort, from another seed, found a lower form, by over 0.02 J/m², in 3 of 34 films with an ending or moved ions that keep their phase. The largest gain was 0.09 J/m², or 8% of their mean surface energy. The records give the forms so found, but a film with no such start may have missed as much."}, {"for": ["1 × (OH⁻ added on the polarisation's positive face and H⁺ added on its negative one)"], "about": "Single points, in VASP unless another code is named, on r²SCAN+rVV10 structures that the learned potential PET-MAD searched, at 0 K with static nuclei. One-shot HSE06 is HSE06's energy and levels on r²SCAN+rVV10's orbitals, without self-consistency. It hasn't been checked against measurements. A search with twice the effort, from another seed, found a lower form, by over 0.02 J/m², in 3 of 34 films with an ending or moved ions that keep their phase. The largest gain was 0.09 J/m², or 8% of their mean surface energy. The records give the forms so found, but a film with no such start may have missed as much. With hydrogen on the faces, the levels depend on which of several nearly tied arrangements is lowest. In 33 of our first 94 watered films with several forms, those within 0.1 eV of each other differed by over 0.5 eV in the vacuum's step, and by up to 1.9 eV, or 30% of an ionisation energy."}], "members": [{"member": "nothing", "note": "A film that we count as having left this phase is 0.46 J/m² lower in r²SCAN+rVV10. Its faces have over 11 μC/cm² of uncancelled charge. Any faces with which it leaves its phase are passed over, so its faces needn't be those that it has at other thicknesses.", "r²SCAN+rVV10": 2.99, "r²SCAN": 2.99, "PBEsol": 2.69, "LDA": 2.7}, {"member": "1 × (F⁻ added on the polarisation's positive face and O replaced by F on its negative one)", "note": "The bare film that its change counts from lies on another cut of the crystal, so that change includes rearranging the film from one cut to the other. The bare film that its change counts from is only metastable, 0.46 J/m² over one that has left the phase, in r²SCAN+rVV10.", "r²SCAN+rVV10": -2.18, "r²SCAN": -2.2, "PBEsol": -2.02, "LDA": -2.0}, {"member": "1 × (OH⁻ added on the polarisation's positive face and H⁺ added on its negative one)", "note": "The bare film that its change counts from lies on another cut of the crystal, so that change includes rearranging the film from one cut to the other. The bare film that its change counts from is only metastable, 0.46 J/m² over one that has left the phase, in r²SCAN+rVV10.", "r²SCAN+rVV10": -1.38, "r²SCAN": -1.4, "PBEsol": -1.22, "LDA": -1.16}], "agreement": {"margin": 0.05, "all methods": {"on_each_member's_sign": {"agree": 3, "disagree": 0}, "on_each_pair's_order": {"agree": 3, "disagree": 0}}, "r²SCAN against r²SCAN+rVV10": {"on_each_member's_sign": {"agree": 3, "disagree": 0}, "on_each_pair's_order": {"agree": 3, "disagree": 0}, "mean_difference": -0.0133, "mean_absolute_difference_as_percent_of_the_mean_size": 0.6, "mean_absolute_difference_in_changes_between_members_as_percent_of_their_mean_size": 0.4}, "PBEsol against r²SCAN+rVV10": {"on_each_member's_sign": {"agree": 3, "disagree": 0}, "on_each_pair's_order": {"agree": 3, "disagree": 0}, "mean_difference": 0.00667, "mean_absolute_difference_as_percent_of_the_mean_size": 9.5, "mean_absolute_difference_in_changes_between_members_as_percent_of_their_mean_size": 8.9}, "LDA against r²SCAN+rVV10": {"on_each_member's_sign": {"agree": 3, "disagree": 0}, "on_each_pair's_order": {"agree": 3, "disagree": 0}, "mean_difference": 0.0367, "mean_absolute_difference_as_percent_of_the_mean_size": 10.5, "mean_absolute_difference_in_changes_between_members_as_percent_of_their_mean_size": 9.9}}}, {"quantity": "the polar shift in the film's middle, as a percentage of the crystal's", "methods_and_checks": [{"for": ["nothing"], "about": "Single points, in VASP unless another code is named, on r²SCAN+rVV10 structures that the learned potential PET-MAD searched, at 0 K with static nuclei. One-shot HSE06 is HSE06's energy and levels on r²SCAN+rVV10's orbitals, without self-consistency. It hasn't been checked against measurements. A search with twice the effort, from another seed, found a lower form, by over 0.02 J/m², in 0 of 40 bare films that keep their phase. The largest gain was 0.00 J/m², or 0% of their mean surface energy. The records give the forms so found, but a film with no such start may have missed as much."}, {"for": ["1 × (F⁻ added on the polarisation's positive face and O replaced by F on its negative one)"], "about": "Single points, in VASP unless another code is named, on r²SCAN+rVV10 structures that the learned potential PET-MAD searched, at 0 K with static nuclei. One-shot HSE06 is HSE06's energy and levels on r²SCAN+rVV10's orbitals, without self-consistency. It hasn't been checked against measurements. A search with twice the effort, from another seed, found a lower form, by over 0.02 J/m², in 3 of 34 films with an ending or moved ions that keep their phase. The largest gain was 0.09 J/m², or 8% of their mean surface energy. The records give the forms so found, but a film with no such start may have missed as much."}, {"for": ["1 × (OH⁻ added on the polarisation's positive face and H⁺ added on its negative one)"], "about": "Single points, in VASP unless another code is named, on r²SCAN+rVV10 structures that the learned potential PET-MAD searched, at 0 K with static nuclei. One-shot HSE06 is HSE06's energy and levels on r²SCAN+rVV10's orbitals, without self-consistency. It hasn't been checked against measurements. A search with twice the effort, from another seed, found a lower form, by over 0.02 J/m², in 3 of 34 films with an ending or moved ions that keep their phase. The largest gain was 0.09 J/m², or 8% of their mean surface energy. The records give the forms so found, but a film with no such start may have missed as much. With hydrogen on the faces, the levels depend on which of several nearly tied arrangements is lowest. In 33 of our first 94 watered films with several forms, those within 0.1 eV of each other differed by over 0.5 eV in the vacuum's step, and by up to 1.9 eV, or 30% of an ionisation energy."}], "members": [{"member": "nothing", "note": "A film that we count as having left this phase is 0.46 J/m² lower in r²SCAN+rVV10. Its faces have over 11 μC/cm² of uncancelled charge. Any faces with which it leaves its phase are passed over, so its faces needn't be those that it has at other thicknesses.", "r²SCAN+rVV10": 63.0}, {"member": "1 × (F⁻ added on the polarisation's positive face and O replaced by F on its negative one)", "note": "The bare film that its change counts from lies on another cut of the crystal, so that change includes rearranging the film from one cut to the other. The bare film that its change counts from is only metastable, 0.46 J/m² over one that has left the phase, in r²SCAN+rVV10.", "r²SCAN+rVV10": 103.0}, {"member": "1 × (OH⁻ added on the polarisation's positive face and H⁺ added on its negative one)", "note": "The bare film that its change counts from lies on another cut of the crystal, so that change includes rearranging the film from one cut to the other. The bare film that its change counts from is only metastable, 0.46 J/m² over one that has left the phase, in r²SCAN+rVV10.", "r²SCAN+rVV10": 103.0}]}]}